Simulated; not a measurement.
{"formula": "BaAg2S2", "space_group": "P-3m1", "property": "band gap", "method": {"name": "HSE06, without phonons or spin–orbit coupling, but for the values that name the coupling", "program": "dft", "known_error": "In our tests on 80 compounds of Cu or Ag, HSE06 missed the measured gap by 0.35 eV on average, and was usually too narrow."}, "notes": ["The remaining notes are on the crystal's structure and ground state.", "A real form can lie above another if it is made at high pressure or temperature. DFT can also misrank two forms, as r²SCAN puts rutile above anatase, and hcp Co above bcc."], "caution": "The crystal's structure or ground state is in some doubt; see the notes after the results.", "structure": {"cell": {"a": 4.385, "c": 7.239}, "sites": [["Ag", "2d", "1/3", "2/3", 0.3761], ["Ba", "1a", 0, 0, 0], ["S", "2d", "1/3", "2/3", 0.7441]], "relaxed_in": "r²SCAN", "starting_structure": "a measured one from the Crystallography Open Database"}, "values": {"band_gap_eV": 1.97, "gap_type": "direct", "valence_top_at": "Γ", "conduction_bottom_at": "Γ", "least_direct_gap_eV": 1.97, "band_gap_with_spin_orbit_eV": 1.96}, "ground_state": {"method": "r²SCAN", "program": "dft", "energy_above_hull_meV_per_atom": 26, "band_gap_eV": 1.38, "magnetic_order": "none"}, "notes_on_the_results": {"notes": ["The gap with spin–orbit coupling is HSE06's, less the 0.01 eV that the coupling takes from the gap in r²SCAN on this structure.", "The remaining notes are on the crystal's structure and ground state.", "The crystal lies 26 meV per atom above another structure of this formula, one from our own calculations in space group R-3."]}, "run_times": {"this_property": ["HSE06 single point (5 atoms, 144 k-points): 15 s on 16 vCPUs (AMD EPYC).", "r²SCAN+SOC single point with band energies (5 atoms, 108 k-points, with a search for the band edges): 15 s on 16 vCPUs (AMD EPYC).", "Together these used 8.0 vCPU-minutes.", "Of these, the runs added for a study of the band edges with spin–orbit coupling used 4.0 vCPU-minutes."]}}